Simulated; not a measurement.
{"material": "amorphous SiO₂/largely crystalline HfO₂ with an oxide layer of 75% Ga and 25% Sn", "family": "dipole layers between amorphous silica and largely crystalline hafnia", "design": {"dopant": "Ga", "codopant": "Sn", "share": 25}, "added_cations_1e14_per_cm2": {"Ga": 5.44, "Sn": 1.81}, "method": "Learned potentials made this structure. NEP89 quenched the two films, and PET-MAD relaxed them, and then, with every mass set to 25 u, melted the middle of the stack at 5000 K, held it at 3200 K for 4.5 ps, cooled it to 1400 K in 9 ps and then to 100 K, and relaxed it. r²SCAN at 500 eV (PAW, Γ point, dipole correction) then relaxed it for up to 12 steps, towards 0.12 eV/Å. Atoms tagged 0 stayed where the potentials put them, and those tagged 2 moved as one body. The undoped stacks' and crystalline oxides' values were calculated beforehand in the DFT code, with the same PAW files. A threshold shift is the vacuum step of a blank, which is the same stack with a layer of HfO₂, less this stack's.", "check_against_measurements": "This method missed its check: for six elements, differences between mean shifts were 0.32 V off, where 0.25 was allowed and predicting no change gives 0.44. That supports a large change's direction, and not its size. The other quantities are unchecked. No measured shift was compared for Ga. No measured shift was compared for Sn.", "limits": "There is no silicon channel, gate metal or fixed charge, and the layer was put at the interface by hand. The potentials have no explicit long-range electrostatics. PET-MAD's energies favour large dipoles more than r²SCAN's do, so it probably exaggerates differences between layers. The slab's free faces can set its gap. The melt's height is fixed by an assumed volume for each oxide, which the added thickness mostly repeats.", "note": "This is one small glass. Its step scatters from glass to glass by 0.6 to 1.2 V, depending on the layer, so only the mean of many is a prediction. A state's shares are as the DFT code divides it among the atoms, and another division would give other shares.", "zero_of_the_shifts": "The blank only adds HfO₂ to HfO₂, which should shift nothing, yet its vacuum step lies 0.26 ± 0.05 V from that of the stack with no layer, for an unknown cause. So the zero of these shifts is unsure by about that much, and those from the blank were mostly more negative than the measured ones.", "threshold_shift_of_all_cells_V": {"mean": 0.078, "standard_error": 0.067, "cells": 119, "mean_from_the_stack_with_no_layer": 0.344}, "r2SCAN": {"vacuum_step_hafnia_less_silica_eV": -0.239, "slab_gap_eV": 2.241, "highest_filled_state_shares": {"O": 0.95, "Si": 0.0, "Hf": 0.05, "Sn": 0.0, "Ga": 0.0}, "lowest_empty_state_shares": {"O": 0.57, "Si": 0.02, "Hf": 0.06, "Sn": 0.31, "Ga": 0.05}, "threshold_shift_V": -1.037, "largest_force_left_eV_per_angstrom": 1.052, "dopants": {"Ga": {"effective_coordination_number": 4.33, "oxygen_bond_angstrom": 1.892, "share_of_its_oxygens_on_Si": 0.22, "share_of_its_oxygens_on_Hf": 0.7}, "Sn": {"effective_coordination_number": 4.9, "oxygen_bond_angstrom": 2.016, "share_of_its_oxygens_on_Si": 0.1, "share_of_its_oxygens_on_Hf": 0.7}}, "Si_O_Si_bridges": 44, "oxygens_on_one_Si": 8, "O_O_bonds": 0}, "structure_from_the_learned_potentials": {"cell_angstrom": [10.5, 10.5, 29.0], "elements": "O O O O O O Si O Si Si Si O O O O O Si Si Si O O O O O O Si Si Si O O O Si O O O O Si O O O O Si O O O O Si Si O O Si Si O O Si O O O O O Si Si Si Si O O O Si O O O Si O O Hf O O Hf Hf Hf O O O Hf O O O O Hf O O O Hf O O Hf O O O O Hf O Hf O O Hf O O O O O O Hf Hf Hf O Hf Hf O O O Hf Hf O Hf O O O Hf O Hf O O O O O O O O Hf Hf O O Hf O O O O Sn Ga Ga Ga O Sn Ga O O O O Ga O O Ga O O", "tags": "010001100100101110101101100111011110100001101111011100001100000110101010222211121121122122122121222111221222211122111111122211121211212121222211111111111111111111111", "positions_angstrom": [[2.609, 7.785, 8.334], [7.747, 6.142, 12.3], [5.663, 5.964, 8.551], [4.306, 8.141, 6.386], [8.296, 1.01, 6.223], [8.34, 8.712, 11.803], [8.445, 2.58, 11.262], [8.242, 5.737, 7.546], [5.286, 4.387, 8.485], [8.931, 5.101, 12.686], [10.488, 8.053, 6.5], [6.395, 3.799, 7.476], [1.264, 3.868, 12.992], [2.153, 3.563, 5.766], [4.953, 3.801, 9.954], [1.571, 9.88, 9.075], [1.175, 4.967, 11.865], [8.825, 5.439, 6.06], [1.297, 8.282, 9.108], [3.838, 4.085, 7.823], [4.96, 1.069, 10.306], [2.049, 6.299, 12.383], [0.274, 1.742, 6.056], [6.944, 2.712, 10.75], [5.92, 7.743, 11.851], [6.728, 1.001, 6.553], [0.624, 3.317, 6.3], [3.303, 9.502, 13.729], [7.715, 7.01, 9.823], [10.004, 10.162, 10.514], [6.477, 1.127, 8.181], [5.846, 0.174, 9.304], [1.406, 4.374, 10.343], [7.172, 10.064, 10.039], [4.648, 2.621, 12.341], [6.797, 8.0, 7.57], [0.53, 3.313, 9.467], [1.538, 8.068, 5.982], [9.853, 0.628, 8.25], [2.889, 5.972, 6.311], [6.051, 10.086, 6.129], [1.27, 7.788, 12.211], [1.163, 1.831, 9.714], [4.785, 4.361, 5.406], [5.279, 9.752, 17.97], [10.14, 5.497, 11.717], [4.243, 1.871, 13.766], [0.424, 0.427, 9.43], [9.567, 6.902, 5.762], [9.501, 3.079, 10.102], [8.472, 10.125, 11.03], [7.408, 7.437, 11.346], [9.976, 4.324, 5.73], [4.895, 9.647, 8.451], [7.15, 6.618, 8.363], [6.222, 2.207, 5.569], [0.004, 7.791, 13.198], [1.011, 7.779, 10.6], [7.487, 4.775, 5.297], [0.604, 3.731, 7.855], [3.409, 4.463, 6.289], [5.507, 8.925, 7.132], [6.265, 3.812, 5.855], [5.34, 2.545, 10.893], [2.34, 8.991, 12.505], [0.049, 7.833, 8.152], [9.187, 5.367, 14.243], [2.859, 7.511, 6.751], [7.036, 5.144, 16.193], [9.984, 9.557, 6.151], [8.49, 1.048, 11.826], [9.77, 0.587, 6.644], [8.887, 3.567, 21.689], [1.894, 8.818, 21.696], [7.137, 10.231, 22.174], [3.637, 1.172, 23.703], [0.06, 4.527, 20.159], [6.171, 8.421, 16.915], [1.843, 3.781, 19.509], [5.389, 2.319, 23.277], [4.265, 8.184, 14.031], [2.067, 5.204, 18.022], [3.642, 8.863, 23.654], [1.893, 9.216, 19.5], [5.299, 1.79, 18.049], [1.89, 6.096, 21.886], [7.14, 6.422, 23.698], [7.209, 4.806, 19.885], [7.139, 4.981, 22.173], [1.89, 3.568, 21.692], [8.878, 4.273, 17.899], [5.392, 3.565, 21.69], [3.638, 10.231, 22.178], [9.554, 6.261, 16.553], [8.889, 8.816, 21.692], [5.288, 4.304, 15.735], [0.14, 6.422, 23.701], [5.387, 0.844, 21.889], [7.139, 1.173, 23.699], [4.371, 7.058, 16.524], [9.305, 7.472, 14.838], [0.355, 8.763, 18.044], [8.888, 2.319, 23.274], [3.64, 3.614, 23.648], [7.024, 2.294, 19.778], [1.891, 7.567, 23.278], [1.889, 0.846, 21.888], [0.138, 1.174, 23.701], [3.641, 6.42, 23.699], [5.956, 6.915, 18.439], [3.167, 4.617, 15.35], [3.402, 2.403, 19.47], [0.139, 10.232, 22.177], [3.639, 4.981, 22.172], [9.113, 8.838, 19.389], [0.552, 2.626, 18.586], [6.982, 0.701, 18.36], [8.905, 3.205, 19.575], [0.479, 3.907, 15.96], [3.529, 10.227, 20.11], [8.599, 2.634, 15.794], [5.39, 7.568, 23.274], [1.889, 2.318, 23.276], [0.138, 8.864, 23.652], [5.267, 3.337, 19.477], [3.784, 4.894, 20.033], [0.115, 10.009, 20.155], [8.889, 0.843, 21.886], [4.019, 6.242, 18.449], [5.387, 8.816, 21.689], [7.875, 6.079, 18.355], [8.854, 1.502, 18.277], [5.39, 6.093, 21.884], [0.164, 1.003, 15.953], [7.136, 8.864, 23.649], [7.465, 9.98, 19.867], [7.139, 3.615, 23.65], [5.077, 5.744, 14.181], [0.136, 3.615, 23.648], [0.139, 4.983, 22.174], [8.89, 7.568, 23.277], [8.89, 6.095, 21.886], [2.842, 7.572, 19.157], [1.018, 9.798, 16.421], [8.575, 3.539, 12.547], [4.314, 0.244, 13.457], [7.963, 8.167, 17.698], [7.234, 7.825, 14.831], [3.284, 6.585, 14.905], [5.935, 7.276, 13.621], [8.742, 4.466, 15.886], [10.089, 2.346, 17.036], [9.138, 6.92, 19.562], [8.545, 0.624, 15.012], [3.894, 0.683, 18.571], [9.776, 9.188, 15.514], [2.421, 9.599, 15.047], [2.354, 10.455, 17.84], [4.908, 4.388, 17.715], [1.794, 3.502, 14.691], [7.231, 10.408, 16.454], [5.292, 2.532, 14.832], [0.825, 5.624, 16.763], [2.748, 2.023, 14.325], [1.422, 6.899, 15.52]]}, "structure_after_r2SCAN": {"cell_angstrom": [10.5, 10.5, 29.0], "elements": "O O O O O O Si O Si Si Si O O O O O Si Si Si O O O O O O Si Si Si O O O Si O O O O Si O O O O Si O O O O Si Si O O Si Si O O Si O O O O O Si Si Si Si O O O Si O O O Si O O Hf O O Hf Hf Hf O O O Hf O O O O Hf O O O Hf O O Hf O O O O Hf O Hf O O Hf O O O O O O Hf Hf Hf O Hf Hf O O O Hf Hf O Hf O O O Hf O Hf O O O O O O O O Hf Hf O O Hf O O O O Sn Ga Ga Ga O Sn Ga O O O O Ga O O Ga O O", "tags": "010001100100101110101101100111011110100001101111011100001100000110101010222211121121122122122121222111221222211122111111122211121211212121222211111111111111111111111", "positions_angstrom": [[2.609, 7.785, 8.334], [7.94, 6.228, 12.328], [5.663, 5.964, 8.551], [4.306, 8.141, 6.386], [8.296, 1.01, 6.223], [8.467, 8.745, 11.789], [8.516, 2.598, 11.284], [8.242, 5.737, 7.546], [5.286, 4.387, 8.485], [9.095, 5.136, 12.655], [10.488, 8.053, 6.5], [6.395, 3.799, 7.476], [1.422, 3.887, 12.959], [2.153, 3.563, 5.766], [5.004, 3.794, 9.957], [1.574, 9.886, 9.016], [1.33, 4.959, 11.797], [8.825, 5.439, 6.06], [1.301, 8.294, 9.091], [3.838, 4.085, 7.823], [5.019, 1.069, 10.32], [2.214, 6.284, 12.256], [0.274, 1.742, 6.056], [7.057, 2.706, 10.65], [6.063, 7.737, 11.823], [6.728, 1.001, 6.553], [0.624, 3.317, 6.3], [3.588, 9.458, 13.615], [7.788, 6.996, 9.799], [10.05, 10.267, 10.535], [6.477, 1.127, 8.181], [5.875, 0.161, 9.305], [1.538, 4.345, 10.295], [7.224, 10.083, 10.051], [4.864, 2.654, 12.35], [6.797, 8.0, 7.57], [0.614, 3.302, 9.452], [1.538, 8.068, 5.982], [9.853, 0.628, 8.25], [2.889, 5.972, 6.311], [6.051, 10.086, 6.129], [1.46, 7.774, 12.174], [1.255, 1.824, 9.643], [4.785, 4.361, 5.406], [5.678, 9.643, 17.978], [10.288, 5.481, 11.658], [4.49, 1.827, 13.723], [0.459, 0.45, 9.398], [9.567, 6.902, 5.762], [9.62, 3.054, 10.159], [8.522, 10.183, 11.048], [7.553, 7.474, 11.31], [9.976, 4.324, 5.73], [4.895, 9.647, 8.451], [7.15, 6.618, 8.363], [6.222, 2.207, 5.569], [0.245, 7.771, 13.244], [1.044, 7.84, 10.605], [7.487, 4.775, 5.297], [0.604, 3.731, 7.855], [3.409, 4.463, 6.289], [5.507, 8.925, 7.132], [6.265, 3.812, 5.855], [5.458, 2.543, 10.863], [2.583, 8.94, 12.433], [0.049, 7.833, 8.152], [9.462, 5.38, 14.204], [2.859, 7.511, 6.751], [7.434, 4.876, 16.095], [9.984, 9.557, 6.151], [8.511, 1.077, 11.904], [9.77, 0.587, 6.644], [9.297, 3.46, 21.64], [2.304, 8.711, 21.647], [7.547, 10.124, 22.125], [4.047, 1.065, 23.654], [0.426, 4.48, 20.079], [6.509, 8.309, 16.88], [2.223, 3.71, 19.53], [5.799, 2.212, 23.228], [4.545, 8.148, 13.976], [2.422, 5.127, 18.005], [4.053, 8.756, 23.605], [2.295, 9.059, 19.515], [5.66, 1.682, 18.044], [2.3, 5.989, 21.837], [7.55, 6.315, 23.649], [7.689, 4.625, 19.716], [7.549, 4.874, 22.124], [2.3, 3.461, 21.643], [9.362, 4.028, 17.712], [5.802, 3.458, 21.641], [4.048, 10.124, 22.129], [9.874, 6.223, 16.521], [9.299, 8.709, 21.643], [5.602, 4.214, 15.682], [0.55, 6.315, 23.652], [5.798, 0.737, 21.84], [7.549, 1.066, 23.65], [4.699, 7.062, 16.547], [9.545, 7.466, 14.864], [0.77, 8.525, 18.014], [9.298, 2.212, 23.225], [4.05, 3.507, 23.599], [7.492, 2.134, 19.672], [2.301, 7.46, 23.229], [2.3, 0.739, 21.839], [0.548, 1.067, 23.652], [4.051, 6.313, 23.65], [6.393, 6.746, 18.332], [3.447, 4.637, 15.296], [3.744, 2.324, 19.373], [0.549, 10.126, 22.128], [4.05, 4.874, 22.124], [9.5, 8.689, 19.411], [0.839, 2.435, 18.753], [7.269, 0.526, 18.376], [9.312, 3.136, 19.572], [0.853, 3.949, 15.95], [3.914, 10.129, 20.05], [9.254, 2.454, 15.379], [5.8, 7.461, 23.225], [2.299, 2.212, 23.227], [0.548, 8.757, 23.603], [5.67, 3.221, 19.442], [4.196, 4.76, 19.975], [0.504, 9.888, 20.074], [9.299, 0.736, 21.837], [4.424, 6.127, 18.444], [5.798, 8.709, 21.641], [8.297, 5.942, 18.203], [9.128, 1.244, 17.809], [5.8, 5.986, 21.835], [0.691, 0.909, 16.177], [7.547, 8.758, 23.6], [7.879, 9.855, 19.84], [7.549, 3.508, 23.602], [5.407, 5.719, 14.218], [0.546, 3.508, 23.599], [0.549, 4.876, 22.125], [9.3, 7.461, 23.228], [9.3, 5.988, 21.838], [3.266, 7.422, 19.204], [1.478, 9.565, 16.44], [8.593, 3.618, 12.531], [4.572, 0.218, 13.348], [8.344, 8.142, 17.614], [7.513, 7.753, 14.823], [3.619, 6.609, 14.95], [6.222, 7.224, 13.572], [9.149, 4.281, 15.752], [10.699, 2.474, 17.056], [9.493, 6.756, 19.451], [9.172, 0.56, 15.857], [4.218, 0.615, 18.543], [10.027, 9.302, 15.446], [2.742, 9.593, 14.947], [2.766, 10.261, 17.773], [5.263, 4.275, 17.654], [2.108, 3.533, 14.592], [7.384, 10.338, 16.286], [5.541, 2.442, 14.817], [1.164, 5.696, 16.824], [2.995, 2.014, 14.269], [1.796, 7.048, 15.66]]}, "run_times": ["melt and quench of 2 cells with the learned potential PET-MAD, 64 runs (165 atoms): 4,170 to 7,216 s each on 4 vCPUs (AMD EPYC).", "r²SCAN relaxation, 128 runs (165 atoms): 129 to 1,462 s each on 16 vCPUs (AMD EPYC, Intel Xeon).", "HSE06 single point, 4 runs (165 atoms): 573 to 1,313 s each on 16 vCPUs (AMD EPYC, Intel Xeon)."]}